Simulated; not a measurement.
{"material": "amorphous Al₂Sr₂O₅ on monolayer WS₂", "family": "amorphous insulators on monolayer channels", "design": {"channel": "WS2", "host": "Sr", "guest": "Al", "share": 0.5, "nitrogen": 0}, "what": "one periodic stack of amorphous Al₂Sr₂O₅ and monolayer WS₂, with two interfaces", "formula": "Al28Sr28W12H8O74S24", "method": "A stack is periodic, with one perfect trigonal prismatic sheet of 12 formula units between the two faces of a film of the insulator. The film was melted and quenched alone by the learned potential PET-MAD, with every mass set to 25 u, and four hydrogens on each face, which extra anions balance (two H₂O in an oxide). Restraints kept it within 21 Å, the anions apart, and each hydrogen on an anion near its face. That potential, with D3's dispersion, laid the sheet on the film and set the stack's height. Then r²SCAN+rVV10 relaxed its atoms for up to about eight steps at Γ, and r²SCAN at one other k-point lined up the sheet and the film's middle by the potentials at their atoms. The insulator's edges are medians over 6 cells of the glass alone, which PET-MAD quenched and r²SCAN relaxed. They are from PBE0 with 1/ε∞ of exact exchange, in one snapshot of PET-MAD's zero-point and 300 K vibrations. The sheet is cut from the 2H crystal, as r²SCAN+rVV10 relaxes that. Its edges are the free sheet's in HSE06, each moved as spin–orbit coupling moves r²SCAN's. The code is our DFT code, but for the crystal, the spin–orbit shifts and the glass's ε∞, which are VASP's.", "check_against_measurements": {"summary": "This method failed its check, against 20 barriers for holes by photoemission on MoS₂ and WS₂ of one or more layers. A change of insulator was 1.31 eV off (root mean square), where 0.5 was allowed and predicting no change gives 1.28. The values were 1.0 eV off, and the worst, one each of TiO₂ and ZnO, 2.5 eV. Three changes of channel on silica were 0.95 eV off, against 0.57. Six conduction edges by internal photoemission were from 0.4 eV too low to 1.4 eV too high. These figures are from before hydrogen was tethered to the anions in the melt. The channel's gap, which the barrier for electrons subtracts, is unchecked, as are the density, the permittivity and the bonds.", "properties": {}}, "caveats": ["The barriers rest on the dipoles of the film's faces, which the potential and the assumed amount of hydrogen set, and the standard errors leave that out. The potential feels no long-range field, and nothing keeps a film unpolarised. So a stack's barriers are for the film's middle, between faces whose own can differ by 2 eV. An insulator that is grown on a sheet may meet it quite differently, and its screening of the sheet's gap isn't included.", "A stack has a gap if r²SCAN gives it over 0.3 eV at its one k-point. The others are averaged in, and the mean is unsound if they are the majority.", "By our own rule, a cell is partly crystallised if its cations' strongest Bragg peak is over half a perfect crystal's. Glassy ones have 0.15 to 0.4 of it, and some lie between.", "The hybrid's gaps of these glasses can miss those of real films by about 2 eV either way. Silica's is 9.9 eV against a measured 8.9 (Afanas'ev and Stesmans, 2000).", "The quick quench leaves defects in some films, such as molecules of water, or silicon with under four anions."], "against_photoemission": "This very pair wasn't compared. In the check's Al₂O₃ on monolayer WS₂, the barrier for holes is 0.32 eV above one group's measured value. This design may miss by another amount.", "this_stack": {"electron_barrier_ev": 3.472, "hole_barrier_ev": 0.584, "r2scan_gap_at_one_k_point_ev": 0.99}, "mean_of_all_stacks": {"electron_barrier_ev": 3.237, "hole_barrier_ev": 0.817, "percent_with_a_gap": 100.0}, "partly_crystallised": false, "strongest_bragg_peak_of_the_cations": 0.179, "closest_pair_across_without_hydrogen": {"atoms": "S–O", "angstrom": 3.01}, "hydrogens_on_no_anion": 0, "oxygens_with_two_or_more_hydrogens": 0, "quench_ps": 15.0, "structure_from_learned_potential": {"lattice_angstrom": [[10.97, 0.0, 0.0], [-5.485, 9.5, 0.0], [0.0, 0.0, 27.448]], "sites_fractional": [["W", 0.194, 0.6768, 0.0572], ["S", 0.8592, 0.3435, 0.9986], ["S", 0.8623, 0.3438, 0.1109], ["W", 0.3596, 0.0091, 0.0574], ["S", 0.0273, 0.6774, 0.0005], ["S", 0.026, 0.6764, 0.1136], ["W", 0.194, 0.1778, 0.0558], ["S", 0.859, 0.8415, 0.9988], ["S", 0.8605, 0.8441, 0.1122], ["W", 0.3604, 0.5099, 0.0567], ["S", 0.0267, 0.1765, 0.9982], ["S", 0.025, 0.1766, 0.1114], ["W", 0.5261, 0.8426, 0.0566], ["S", 0.1952, 0.5112, 0.9995], ["S", 0.1921, 0.5086, 0.1133], ["W", 0.5253, 0.3426, 0.0571], ["S", 0.1943, 0.0107, 0.0003], ["S", 0.192, 0.0107, 0.1135], ["W", 0.6927, 0.6765, 0.0564], ["S", 0.3612, 0.3441, 0.9993], ["S", 0.3584, 0.3428, 0.1138], ["W", 0.859, 0.0091, 0.0551], ["S", 0.5265, 0.6764, 0.9995], ["S", 0.5272, 0.677, 0.1139], ["W", 0.6929, 0.1756, 0.0557], ["S", 0.3597, 0.8435, 0.0], ["S", 0.36, 0.8428, 0.1142], ["W", 0.8599, 0.5105, 0.0561], ["S", 0.5247, 0.1753, 0.0002], ["S", 0.5279, 0.1765, 0.1137], ["W", 0.0265, 0.8435, 0.0563], ["S", 0.6914, 0.5089, 1.0], ["S", 0.6939, 0.5103, 0.1137], ["W", 0.0278, 0.344, 0.0552], ["S", 0.6914, 0.0088, 0.9988], ["S", 0.6942, 0.0105, 0.1126], ["Al", 0.8969, 0.6494, 0.6496], ["Al", 0.7128, 0.7676, 0.7105], ["Sr", 0.8233, 0.3376, 0.8442], ["O", 0.9854, 0.0862, 0.6302], ["Sr", 0.0198, 0.9324, 0.75], ["O", 0.5095, 0.3325, 0.3411], ["Sr", 0.4771, 0.0171, 0.8452], ["O", 0.2772, 0.0409, 0.8008], ["O", 0.9722, 0.4688, 0.2426], ["O", 0.2849, 0.6637, 0.4639], ["O", 0.5051, 0.1881, 0.5319], ["Al", 0.1931, 0.8474, 0.6751], ["Al", 0.6259, 0.2407, 0.4826], ["Al", 0.3207, 0.0907, 0.5304], ["O", 0.8516, 0.7451, 0.6893], ["O", 0.7737, 0.862, 0.7655], ["O", 0.1563, 0.9106, 0.2387], ["O", 0.1377, 0.7404, 0.8276], ["O", 0.1537, 0.4799, 0.3796], ["O", 0.9033, 0.8161, 0.4323], ["O", 0.1327, 0.7625, 0.7302], ["O", 0.2555, 0.9268, 0.8971], ["Sr", 0.4179, 0.1698, 0.7028], ["Sr", 0.9246, 0.1794, 0.5382], ["Sr", 0.7597, 0.0275, 0.2858], ["O", 0.9958, 0.407, 0.4682], ["Sr", 0.4956, 0.0005, 0.5947], ["Sr", 0.888, 0.2657, 0.3939], ["O", 0.0042, 0.9094, 0.843], ["O", 0.9235, 0.5032, 0.7771], ["O", 0.7641, 0.4109, 0.5027], ["Sr", 0.7399, 0.309, 0.2091], ["O", 0.5043, 0.5838, 0.8213], ["O", 0.2792, 0.7014, 0.567], ["O", 0.6991, 0.1358, 0.466], ["Sr", 0.1279, 0.6237, 0.9034], ["O", 0.484, 0.9487, 0.398], ["Sr", 0.9796, 0.1214, 0.867], ["Al", 0.9492, 0.485, 0.5148], ["O", 0.5395, 0.5201, 0.4179], ["Al", 0.4601, 0.342, 0.4019], ["O", 0.7288, 0.0391, 0.5893], ["Al", 0.6429, 0.9873, 0.4278], ["Al", 0.0987, 0.6362, 0.7747], ["O", 0.6979, 0.8839, 0.6694], ["Sr", 0.0891, 0.3342, 0.7122], ["Al", 0.9976, 0.3253, 0.2473], ["Al", 0.8141, 0.057, 0.6456], ["Al", 0.2727, 0.2008, 0.8024], ["O", 0.3201, 0.9846, 0.33], ["Al", 0.506, 0.7295, 0.8485], ["O", 0.1141, 0.1894, 0.7845], ["O", 0.8251, 0.4796, 0.6771], ["O", 0.1136, 0.0735, 0.3003], ["O", 0.9973, 0.4547, 0.5726], ["O", 0.1603, 0.9882, 0.6773], ["Al", 0.1714, 0.2113, 0.4512], ["Sr", 0.6891, 0.6626, 0.2465], ["O", 0.1608, 0.3362, 0.2306], ["O", 0.047, 0.6658, 0.5022], ["Al", 0.4808, 0.3595, 0.2782], ["O", 0.7008, 0.5513, 0.7696], ["O", 0.3731, 0.9179, 0.6705], ["O", 0.8863, 0.9359, 0.5266], ["Al", 0.1386, 0.5921, 0.6073], ["O", 0.3598, 0.6762, 0.8835], ["O", 0.8021, 0.8993, 0.2159], ["Sr", 0.2436, 0.4495, 0.8368], ["O", 0.5331, 0.255, 0.4332], ["O", 0.1985, 0.5528, 0.7666], ["O", 0.2947, 0.9222, 0.5107], ["Al", 0.7791, 0.4672, 0.7422], ["O", 0.8192, 0.4454, 0.3608], ["O", 0.5304, 0.5591, 0.5661], ["Sr", 0.4593, 0.5965, 0.4907], ["O", 0.984, 0.1065, 0.443], ["Sr", 0.2125, 0.3275, 0.3257], ["Sr", 0.6417, 0.4163, 0.5795], ["O", 0.2298, 0.384, 0.4698], ["O", 0.5829, 0.2394, 0.8813], ["Sr", 0.0433, 0.5624, 0.3203], ["O", 0.4433, 0.495, 0.2765], ["Sr", 0.5523, 0.7153, 0.3647], ["O", 0.8304, 0.6547, 0.5927], ["Sr", 0.3896, 0.7435, 0.7216], ["O", 0.5956, 0.228, 0.6375], ["Al", 0.2513, 0.0446, 0.2842], ["O", 0.2736, 0.2318, 0.3979], ["Sr", 0.3919, 0.5014, 0.637], ["O", 0.6665, 0.2835, 0.7364], ["Sr", 0.7861, 0.5692, 0.4311], ["O", 0.6307, 0.1646, 0.3154], ["Al", 0.1566, 0.109, 0.6356], ["O", 0.2256, 0.1159, 0.4859], ["Al", 0.8563, 0.9233, 0.4648], ["O", 0.6658, 0.8548, 0.4566], ["O", 0.6858, 0.8423, 0.8638], ["O", 0.2743, 0.2432, 0.8658], ["Al", 0.488, 0.0036, 0.3372], ["O", 0.8424, 0.2079, 0.6775], ["O", 0.7485, 0.0151, 0.3755], ["O", 0.5363, 0.6169, 0.7141], ["O", 0.6636, 0.4189, 0.267], ["Al", 0.7044, 0.9341, 0.8065], ["O", 0.5169, 0.8486, 0.799], ["Sr", 0.7832, 0.6896, 0.8454], ["Al", 0.5269, 0.5132, 0.7672], ["O", 0.8657, 0.184, 0.2156], ["Sr", 0.0598, 0.0764, 0.2131], ["O", 0.2708, 0.2713, 0.6618], ["O", 0.2314, 0.0703, 0.5843], ["O", 0.8688, 0.558, 0.8944], ["O", 0.976, 0.2741, 0.3092], ["O", 0.7454, 0.7869, 0.3163], ["Sr", 0.7156, 0.7954, 0.5862], ["Al", 0.7356, 0.2832, 0.6775], ["O", 0.0346, 0.3702, 0.8807], ["Al", 0.672, 0.3406, 0.3253], ["O", 0.2064, 0.5411, 0.6553], ["Sr", 0.0326, 0.8422, 0.5496], ["O", 0.4053, 0.3333, 0.7671], ["O", 0.7759, 0.1066, 0.8231], ["Al", 0.2335, 0.7392, 0.5101], ["O", 0.4937, 0.8673, 0.3009], ["Al", 0.1676, 0.4909, 0.4433], ["Al", 0.1571, 0.9032, 0.8423], ["Sr", 0.2999, 0.0038, 0.4222], ["O", 0.0801, 0.7145, 0.6317], ["Sr", 0.9389, 0.953, 0.3608], ["O", 0.3686, 0.198, 0.2526], ["H", 0.778, 0.9434, 0.1903], ["H", 0.4291, 0.8323, 0.2741], ["H", 0.2012, 0.8808, 0.2154], ["H", 0.2577, 0.4121, 0.2315], ["H", 0.8136, 0.5178, 0.9233], ["H", 0.3565, 0.2571, 0.8833], ["H", 0.5802, 0.2755, 0.9128], ["H", 0.2546, 0.9886, 0.9217]]}, "structure_after_r2scan": {"lattice_angstrom": [[10.97, 0.0, 0.0], [-5.485, 9.5, 0.0], [0.0, 0.0, 27.448]], "sites_fractional": [["W", 0.2063, 0.6911, 0.0542], ["S", 0.8732, 0.3589, 0.9957], ["S", 0.8728, 0.3582, 0.1102], ["W", 0.3722, 0.0242, 0.0538], ["S", 0.0388, 0.6922, 0.9977], ["S", 0.039, 0.6922, 0.111], ["W", 0.2061, 0.1925, 0.0531], ["S", 0.8721, 0.8574, 0.9955], ["S", 0.8735, 0.8591, 0.1099], ["W", 0.3733, 0.5255, 0.0537], ["S", 0.0394, 0.1927, 0.9955], ["S", 0.0382, 0.1912, 0.1098], ["W", 0.539, 0.8577, 0.0531], ["S", 0.2065, 0.5236, 0.9968], ["S", 0.206, 0.5244, 0.1113], ["W", 0.5379, 0.3575, 0.054], ["S", 0.2065, 0.0259, 0.9963], ["S", 0.2054, 0.0256, 0.1107], ["W", 0.7055, 0.6924, 0.0536], ["S", 0.3732, 0.3591, 0.9961], ["S", 0.3717, 0.3582, 0.111], ["W", 0.8721, 0.0246, 0.0526], ["S", 0.539, 0.6915, 0.9957], ["S", 0.5395, 0.6925, 0.111], ["W", 0.7059, 0.1916, 0.0529], ["S", 0.3721, 0.8576, 0.9963], ["S", 0.3732, 0.8579, 0.111], ["W", 0.8721, 0.5245, 0.0538], ["S", 0.5379, 0.191, 0.9964], ["S", 0.5394, 0.191, 0.1108], ["W", 0.0394, 0.8593, 0.0533], ["S", 0.7039, 0.5241, 0.9971], ["S", 0.7053, 0.5249, 0.1112], ["W", 0.0393, 0.3587, 0.0534], ["S", 0.7051, 0.0247, 0.9953], ["S", 0.7059, 0.0248, 0.1099], ["Al", 0.8833, 0.6372, 0.6541], ["Al", 0.7073, 0.7668, 0.7121], ["Sr", 0.8384, 0.3431, 0.853], ["O", 0.9718, 0.0745, 0.6303], ["Sr", 0.0138, 0.9316, 0.7494], ["O", 0.4999, 0.3257, 0.3397], ["Sr", 0.5096, 0.0661, 0.8256], ["O", 0.2757, 0.0413, 0.7936], ["O", 0.9623, 0.4538, 0.2377], ["O", 0.2747, 0.6598, 0.4655], ["O", 0.4975, 0.1809, 0.5323], ["Al", 0.1819, 0.8361, 0.6774], ["Al", 0.6192, 0.2368, 0.4834], ["Al", 0.3125, 0.0865, 0.5311], ["O", 0.8436, 0.7387, 0.6932], ["O", 0.7693, 0.8626, 0.7674], ["O", 0.1498, 0.9033, 0.2381], ["O", 0.1302, 0.7331, 0.8283], ["O", 0.1428, 0.4726, 0.3804], ["O", 0.8879, 0.8091, 0.4282], ["O", 0.1178, 0.752, 0.7324], ["O", 0.2887, 0.9409, 0.8883], ["Sr", 0.4014, 0.1623, 0.702], ["Sr", 0.9131, 0.1701, 0.5381], ["Sr", 0.7567, 0.0197, 0.2875], ["O", 0.9867, 0.4047, 0.4687], ["Sr", 0.4831, 0.9913, 0.5965], ["Sr", 0.8851, 0.2624, 0.3946], ["O", 0.0164, 0.9135, 0.8434], ["O", 0.9182, 0.4839, 0.7799], ["O", 0.7552, 0.4059, 0.5045], ["Sr", 0.7268, 0.2894, 0.2117], ["O", 0.5083, 0.5874, 0.8244], ["O", 0.2662, 0.6983, 0.5693], ["O", 0.6972, 0.1357, 0.467], ["Sr", 0.147, 0.6394, 0.903], ["O", 0.4823, 0.9487, 0.399], ["Sr", 0.9826, 0.1152, 0.8664], ["Al", 0.94, 0.4789, 0.5166], ["O", 0.5366, 0.5154, 0.4182], ["Al", 0.4552, 0.3377, 0.4015], ["O", 0.7184, 0.0329, 0.59], ["Al", 0.6398, 0.9872, 0.4293], ["Al", 0.0903, 0.626, 0.7761], ["O", 0.6878, 0.8776, 0.6705], ["Sr", 0.0787, 0.3315, 0.7148], ["Al", 0.9951, 0.3152, 0.2437], ["Al", 0.8029, 0.0503, 0.6462], ["Al", 0.2671, 0.1983, 0.8008], ["O", 0.3166, 0.9781, 0.3296], ["Al", 0.5114, 0.7319, 0.8543], ["O", 0.1078, 0.1875, 0.7859], ["O", 0.8116, 0.467, 0.6825], ["O", 0.123, 0.0802, 0.2976], ["O", 0.9888, 0.4467, 0.574], ["O", 0.1483, 0.977, 0.6761], ["Al", 0.167, 0.2097, 0.4517], ["Sr", 0.6842, 0.6582, 0.2483], ["O", 0.1571, 0.3269, 0.2255], ["O", 0.0349, 0.6605, 0.5046], ["Al", 0.477, 0.3471, 0.2751], ["O", 0.6982, 0.5397, 0.7754], ["O", 0.3628, 0.9091, 0.674], ["O", 0.88, 0.9236, 0.5266], ["Al", 0.1283, 0.584, 0.6094], ["O", 0.3696, 0.6625, 0.8927], ["O", 0.7895, 0.888, 0.2117], ["Sr", 0.2505, 0.4474, 0.8396], ["O", 0.529, 0.2507, 0.4327], ["O", 0.1976, 0.5499, 0.7706], ["O", 0.2837, 0.9168, 0.512], ["Al", 0.7688, 0.4491, 0.7477], ["O", 0.812, 0.4369, 0.361], ["O", 0.5187, 0.5519, 0.568], ["Sr", 0.4494, 0.5886, 0.4919], ["O", 0.9794, 0.1015, 0.4441], ["Sr", 0.2146, 0.3326, 0.3257], ["Sr", 0.6302, 0.4081, 0.5807], ["O", 0.2216, 0.3811, 0.4704], ["O", 0.5855, 0.2514, 0.8805], ["Sr", 0.0304, 0.5434, 0.318], ["O", 0.4328, 0.4767, 0.2689], ["Sr", 0.5774, 0.7286, 0.3716], ["O", 0.8164, 0.6439, 0.5974], ["Sr", 0.3876, 0.7402, 0.7252], ["O", 0.5831, 0.2199, 0.6401], ["Al", 0.254, 0.0399, 0.2823], ["O", 0.2674, 0.2302, 0.3977], ["Sr", 0.3836, 0.4943, 0.64], ["O", 0.6504, 0.2648, 0.741], ["Sr", 0.7867, 0.5638, 0.4325], ["O", 0.6268, 0.1583, 0.3148], ["Al", 0.1443, 0.1027, 0.6363], ["O", 0.2249, 0.1165, 0.4854], ["Al", 0.8506, 0.9169, 0.4649], ["O", 0.6598, 0.8529, 0.458], ["O", 0.6947, 0.8442, 0.8669], ["O", 0.2728, 0.233, 0.8653], ["Al", 0.4842, 0.9973, 0.3377], ["O", 0.8303, 0.1983, 0.6799], ["O", 0.7463, 0.0105, 0.377], ["O", 0.5346, 0.6142, 0.7179], ["O", 0.6629, 0.4136, 0.2674], ["Al", 0.7038, 0.9339, 0.8101], ["O", 0.5151, 0.8499, 0.8057], ["Sr", 0.7943, 0.6928, 0.8465], ["Al", 0.5287, 0.5132, 0.7708], ["O", 0.8617, 0.1682, 0.2136], ["Sr", 0.0499, 0.0644, 0.2139], ["O", 0.2537, 0.2624, 0.665], ["O", 0.2245, 0.0713, 0.5851], ["O", 0.8806, 0.5643, 0.8981], ["O", 0.9751, 0.2725, 0.3065], ["O", 0.7563, 0.7953, 0.3151], ["Sr", 0.7055, 0.7884, 0.5864], ["Al", 0.7208, 0.2708, 0.6807], ["O", 0.0471, 0.3726, 0.8885], ["Al", 0.6641, 0.333, 0.3261], ["O", 0.1984, 0.5356, 0.6577], ["Sr", 0.0242, 0.8331, 0.5563], ["O", 0.401, 0.3356, 0.7684], ["O", 0.7746, 0.1086, 0.8252], ["Al", 0.2222, 0.7339, 0.5117], ["O", 0.4959, 0.8609, 0.3037], ["Al", 0.1589, 0.4878, 0.4441], ["Al", 0.1691, 0.9057, 0.8385], ["Sr", 0.2992, 0.0016, 0.4234], ["O", 0.0664, 0.702, 0.6349], ["Sr", 0.9515, 0.963, 0.3611], ["O", 0.381, 0.1831, 0.2484], ["H", 0.778, 0.9574, 0.1939], ["H", 0.4268, 0.8141, 0.2787], ["H", 0.1935, 0.8688, 0.2161], ["H", 0.2574, 0.3939, 0.2304], ["H", 0.825, 0.5274, 0.9271], ["H", 0.3594, 0.2533, 0.8811], ["H", 0.5952, 0.3227, 0.903], ["H", 0.3104, 0.0218, 0.908]]}, "definitions": "The barrier for holes is the channel's valence edge less the insulator's, and that for electrons is the insulator's conduction edge less the channel's. By our own rule, the glass's valence edge passes over one filled level for every 20 anions, which in oxides usually puts it 0.2 to 0.7 eV under the highest, and with nitrogen can put it further. Its conduction edge passes over up to as many empty levels that are spread over fewer than ten atoms.", "run_times": ["r²SCAN and HSE06 on the channel in our DFT code, 2 runs (3 to 12 atoms): 22 to 28 s each on 16 vCPUs (AMD EPYC, Intel Xeon).", "melt, quench and vibrations of the glass with PET-MAD, 6 runs (108 atoms): 1,453 to 2,055 s each on 4 vCPUs (AMD EPYC).", "r²SCAN relaxation of the glass in our DFT code, 6 runs (108 atoms): 130 to 742 s each on 16 vCPUs (AMD EPYC).", "levels of the glass in our DFT code, once with HSE06 and twice with dielectric-dependent PBE0, 6 runs (108 atoms): 203 to 327 s each on 16 vCPUs (AMD EPYC).", "melt and quench of the film with PET-MAD, 16 runs (138 atoms): 808 to 5,448 s each on 4 vCPUs (AMD EPYC, Intel Xeon).", "relaxation of the sheet on the film with PET-MAD and D3, 16 runs (174 atoms): 375 to 2,332 s each on 4 vCPUs (AMD EPYC).", "r²SCAN+rVV10 relaxation of the stack in our DFT code, 16 runs (174 atoms): 80 to 173 s each on 16 vCPUs (AMD EPYC)."]}